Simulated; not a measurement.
{"material": "PdGe on GaAs(110)", "family": "semiconductors under one contact", "design": {"semiconductor": "GaAs", "face": "(110)", "contact": "PdGe"}, "name": "PdGe on GaAs(110)", "semiconductor": "GaAs", "semiconductor_face": "(110)", "contact": "PdGe", "contact_structure": "MnP type", "contact_space_group": "Pnma", "spin": "none, so any magnetic order is left out", "terminating_element": null, "segregated_element": null, "method": "Periodic cells of alternating semiconductor and contact, each with two interfaces and its own orientation of the contact, which takes the strain. The learned potential PET-MAD chose each cell's endings and arrangement. Our DFT code then relaxed all but the semiconductor's middle in r²SCAN (PAW, 480 eV). A barrier joins r²SCAN's Fermi level to the bulk's HSE06 band edges through the electrostatic potential in that middle, with spin–orbit coupling in the valence edge. It and the interface energy are means of the cell's two interfaces. The interface energy is against the bulk semiconductor and the strained contact, whose strain energy is the learned potential's, at the chemical potentials given, which are in the middle of any range that is left free, and against the pure element for any added atoms. That with no reservoir has each cell at the potentials that favour it least, of those that the two crystals allow. A relaxation has settled once its forces are under 0.12 eV/Å and the next step promises under 0.03 eV, or once they are under 0.35 eV/Å and two steps have gained under 0.03 eV.", "check_against_measurements": {"summary": "The calculated electron barriers were compared with 84 published values, for cleanly laid metals and a few silicides on 16 semiconductors, and their difference between two semiconductors under one contact was 0.42 eV off (root mean square), or 0.38 eV without two partly finished cases. Diamond, SiC, GaN and ZnO were then set aside, as their barriers had been 0.6 to 1.2 eV off in separate checks of changing the contact, and on the other eleven it was 0.30 eV off, against 0.58 eV for predicting none, with barriers that were 0.16 eV too low on average, and nearly 0.4 eV on ZnS, ZnTe and CdTe. The difference between two contacts on one III–V crystal was worse than predicting none, and so was that between two nitrides or other such compounds on Si or Ge. On Ge, counting a later comparison, six of the seven contacts that were calculated under 0.35 eV measure 0.49 to 0.60. The ordered alloys, InAs, GaSb, AlSb, AlP, BP, BAs, BeTe, CdSe, the polar faces of CdS, compound contacts on any of these but Si and Ge, hole barriers, interface energies and the effect of changing the face are unchecked.", "properties": {"electron barrier": {"bar": "missed, with an error in a change of 0.42 eV, against a bar of 0.40 and 1.50 for predicting no change, once two partly finished cases are counted", "least_change_taken_as_resolved": "0.45 eV"}}, "failed": {"a barrier's change between two contacts on one III–V crystal": "an error in a change of 0.22 eV, against a bar of 0.40 and 0.17 for predicting no change", "a barrier's change between two nitrides or other such compounds on Si or Ge": "an error in a change of 0.36 eV, against a bar of 0.40 and 0.26 for predicting no change"}}, "notes": ["arsenic's chemical potential is against its layers as r²SCAN relaxed them, which lie much further apart than in grey arsenic", "every interface is clean and at 0 K; the search lets the outer 3 to 4 Å of each crystal mix, which for a reactive metal can take up most or all of the contact, as that may be only 11 Å thick", "the search is short and can miss the lowest arrangement, and the barriers have no image lowering or band bending", "the k-mesh is shifted to leave out the zone's centre, so states at a band's very edge aren't sampled; a negative barrier means that the Fermi level lies in the band, and its size is rough", "VASP supplied the band edges' small steps from the k-mesh to the true extrema, and the spin–orbit shift"], "caution": "Some of these results are doubtful; see the notes after them.", "electron_barrier_eV": 0.71, "hole_barrier_eV": 0.51, "hse06_band_gap_eV": 1.23, "interface_energy_J_per_m2": 0.88, "interface_energy_with_no_reservoir_J_per_m2": 1.23, "values_are": "means over the cells", "cells_without_a_result": 0, "barrier_standard_error_eV": 0.07, "barrier_standard_error_is": "from the 0.14 eV by which such a contact's cells usually scatter", "chemical_potentials_against_the_elements_eV": {"Ga": -0.45, "As": -0.45, "Pd": -0.42, "Ge": -0.42}, "cells": [{"contact_face": "(100)", "contact_strains_percent": [4.9, -3.0], "area_angstrom2": 113.7, "formula": "As65Ga66Ge50Pd63", "electron_barrier_eV": 0.66, "hole_barrier_eV": 0.56, "interface_energy_J_per_m2": 0.87, "k_mesh": [4, 2, 1], "largest_force_eV_per_angstrom": 0.027, "relaxation_settled": true, "thickest_mixed_layer_angstrom": 0.6, "contact_atoms": 113, "contact_atoms_over_3.6_angstrom_from_the_semiconductors": 79, "structure_from_the_learned_potential": {"lattice_angstrom": [[-8.019, 5.671, 0.0], [-4.01, -11.341, 0.0], [3.338, 1.66, 42.48]], "species": ["Pd", "Pd", "Pd", "Pd", "Pd", "Pd", "Pd", "Pd", "Pd", "Pd", "Ge", "Ge", "Ge", "Ge", "Ge", "Ge", "Ge", "Ge", "Ge", "Ge", "Pd", "Pd", "Pd", "Pd", "Pd", "Pd", "Pd", "Pd", "Pd", "Pd", "Ga", "Pd", "As", "Ga", "Ga", "As", "Ga", "Ga", "As", "As", "Ga", "As", "As", "As", "As", "Ga", "As", "As", "Ga", "Ga", "Ga", "Ga", "Ga", "Ga", "Ga", "Ga", "Ga", "As", "As", "As", "As", "As", "Ga", "As", "Ga", "As", "Ga", "As", "Ga", "As", "Ga", "As", "Ga", "As", "Ga", "As", "Ga", "As", "Ga", "As", "Ga", "As", "Ga", "As", "Ga", "As", "Ga", "As", "Ga", "As", "Ga", "As", "Ga", "As", "Ga", "As", "Ga", "As", "Ga", "As", "Ga", "As", "Ga", "As", "Ga", "As", "Ga", "As", "Ga", "As", "Ga", "As", "Ga", "As", "Ga", "As", "Ga", "As", "Ga", "As", "Ga", "As", "Ga", "As", "Ga", "As", "Ga", "As", "Ga", "As", "Ga", "As", "As", "As", "As", "As", "As", "Ga", "Ga", "Ga", "Ga", "Ga", "Ga", "Ga", "Ga", "Ga", "As", "As", "As", "As", "Ga", "As", "As", "Ga", "Ga", "As", "As", "As", "Ga", "Ga", "As", "Ga", "Pd", "Pd", "Pd", "Pd", "Pd", "Pd", "Pd", "Pd", "Pd", "Pd", "Pd", "Pd", "Ge", "Ge", "Ge", "Ge", "Ge", "Ge", "Ge", "Ge", "Ge", "Ge", "Pd", "Pd", "Pd", "Pd", "Pd", "Pd", "Pd", "Pd", "Pd", "Pd", "Ge", "Ge", "Ge", "Ge", "Ge", "Ge", "Ge", "Ge", "Ge", "Ge", "Pd", "Pd", "Pd", "Pd", "Pd", "Pd", "Pd", "Pd", "Pd", "Pd", "Ge", "Ge", "Ge", "Ge", "Ge", "Ge", "Ge", "Ge", "Ge", "Ge", "Pd", "Pd", "Pd", "Pd", "Pd", "Pd", "Pd", "Pd", "Pd", "Pd", "Ge", "Ge", "Ge", "Ge", "Ge", "Ge", "Ge", "Ge", "Ge", "Ge"], "cartesian_positions_angstrom": [[-9.347, -3.713, -17.112], [-10.186, -0.293, -17.041], [-8.438, -7.167, -17.04], [-7.303, -1.445, -17.042], [-8.041, 1.8, -17.023], [-5.622, -8.398, -17.015], [-3.636, 0.74, -17.014], [-2.959, -2.497, -17.002], [-6.438, -4.981, -17.006], [-0.805, -0.464, -17.005], [-10.295, -5.796, -15.949], [-3.202, -7.988, -15.939], [-5.527, 2.141, -15.934], [-4.058, -4.537, -15.915], [-4.796, -1.158, -15.788], [-7.682, -3.289, -15.264], [-6.741, -6.864, -15.135], [-1.253, -2.427, -15.09], [-2.008, 0.935, -15.084], [-8.653, 0.06, -15.04], [-10.006, -3.829, -14.335], [-2.998, -6.075, -14.311], [-8.016, 5.217, -14.296], [-7.281, 1.942, -14.253], [-9.134, -7.376, -14.254], [-6.73, -1.233, -14.256], [-4.94, -8.384, -14.227], [-5.901, -4.595, -14.188], [-4.502, 0.726, -14.149], [-3.562, -2.859, -14.14], [-8.186, -5.152, -13.276], [-2.051, 0.576, -12.666], [-4.11, -1.073, -12.282], [-5.965, -2.986, -12.217], [-6.133, 2.696, -12.141], [-3.879, -7.027, -12.141], [-2.1, -2.728, -12.063], [-9.959, -2.913, -12.033], [-7.965, -1.491, -12.072], [-8.095, 4.317, -12.001], [-6.001, -8.379, -11.937], [-8.121, -7.163, -11.822], [-2.016, -4.259, -10.112], [-5.983, -4.244, -10.064], [-6.022, 1.401, -10.059], [-8.001, -0.024, -10.117], [-1.99, 1.424, -9.982], [-10.038, -4.231, -9.979], [-4.013, -5.666, -10.05], [-4.013, 0.001, -10.018], [-7.999, 5.678, -9.958], [-8.039, -5.598, -9.905], [-2.007, -2.874, -8.057], [-6.02, -2.832, -8.038], [-6.022, 2.82, -8.036], [-10.012, -2.81, -7.995], [-6.0, -8.466, -7.978], [-8.018, -1.392, -8.052], [-3.996, -7.076, -8.034], [-4.001, -1.436, -8.034], [-8.028, 4.224, -8.0], [-8.022, -7.1, -7.987], [-4.01, 0.0, -6.015], [-6.015, -4.253, -6.015], [-8.019, -5.671, -6.015], [-6.015, 1.418, -6.015], [-4.01, -11.341, -6.015], [-2.005, -4.253, -6.015], [-4.01, -5.671, -6.015], [-2.005, 1.418, -6.015], [-8.019, 0.0, -6.015], [-10.024, -4.253, -6.015], [-6.015, -8.506, -4.01], [-4.01, -1.418, -4.01], [-6.015, -2.835, -4.01], [-8.019, -7.088, -4.01], [-10.024, -2.835, -4.01], [-8.019, 4.253, -4.01], [-2.005, -2.835, -4.01], [-4.01, -7.088, -4.01], [-6.015, 2.835, -4.01], [-8.019, -1.418, -4.01], [-4.01, -5.671, -2.005], [-2.005, 1.418, -2.005], [-4.01, 0.0, -2.005], [-6.015, -4.253, -2.005], [-8.019, 0.0, -2.005], [-10.024, -4.253, -2.005], [0.0, 0.0, -2.005], [-2.005, -4.253, -2.005], [-8.019, -5.671, -2.005], [-6.015, 1.418, -2.005], [-2.005, -2.835, 0.0], [-4.01, -7.088, 0.0], [-6.015, -8.506, 0.0], [-4.01, -1.418, 0.0], [-6.015, 2.835, 0.0], [-8.019, -1.418, 0.0], [-10.024, -2.835, 0.0], [-8.019, 4.253, 0.0], [-6.015, -2.835, 0.0], [-8.019, -7.088, 0.0], [0.0, 0.0, 2.005], [-2.005, -4.253, 2.005], [-4.01, -5.671, 2.005], [-6.015, -9.924, 2.005], [-8.019, -5.671, 2.005], [-6.015, 1.418, 2.005], [-8.019, 0.0, 2.005], [-10.024, -4.253, 2.005], [-4.01, 0.0, 2.005], [-6.015, -4.253, 2.005], [-10.024, -2.835, 4.01], [-8.019, 4.253, 4.01], [-2.005, -2.835, 4.01], [-4.01, -7.088, 4.01], [-6.015, -2.835, 4.01], [-8.019, -7.088, 4.01], [-6.015, 2.835, 4.01], [-8.019, -1.418, 4.01], [-6.015, -8.506, 4.01], [-4.01, -1.418, 4.01], [-8.019, 0.0, 6.015], [-10.024, -4.253, 6.015], [0.0, 0.0, 6.015], [-2.005, -4.253, 6.015], [-4.01, 0.0, 6.015], [-6.015, -4.253, 6.015], [-8.019, -5.671, 6.015], [-6.015, 1.418, 6.015], [-4.01, -5.671, 6.015], [-2.005, 1.418, 6.015], [-8.035, 4.234, 7.984], [-4.0, -7.104, 8.003], [-3.997, -1.44, 8.011], [-8.046, -7.089, 8.023], [-7.998, -1.395, 8.085], [-6.024, -8.459, 7.974], [-9.996, -2.812, 8.002], [-6.011, -2.822, 8.038], [-1.996, -2.871, 8.031], [-6.04, 2.81, 8.046], [-8.042, 5.739, 9.897], [-4.06, 0.036, 9.946], [-3.997, -5.695, 9.985], [-8.075, -5.626, 9.987], [-2.051, 1.46, 9.99], [-10.073, -4.203, 10.006], [-1.983, -4.315, 10.036], [-5.976, -4.227, 10.101], [-7.995, -0.079, 10.202], [-6.033, 1.439, 10.111], [-7.978, 4.251, 11.826], [-1.933, -2.837, 11.983], [-6.039, -8.384, 12.019], [-3.865, -1.155, 12.088], [-3.988, -6.961, 12.138], [-7.898, -6.744, 12.169], [-5.948, 2.873, 12.129], [-10.133, -3.072, 12.206], [-8.102, -1.521, 12.339], [-4.898, -3.507, 12.402], [-7.318, -4.116, 12.439], [-1.69, 0.473, 12.514], [-6.112, -1.835, 13.974], [-5.13, -5.506, 14.036], [-10.226, -0.909, 14.056], [-4.368, -8.884, 14.056], [-6.774, 1.444, 14.132], [-2.969, -3.547, 14.13], [-7.645, 4.867, 14.182], [-3.989, 0.216, 14.159], [-9.516, -4.483, 14.148], [-4.648, 3.402, 14.24], [-8.722, 2.768, 14.927], [-7.083, -4.05, 14.935], [-7.948, -0.52, 15.002], [-1.57, 0.487, 14.983], [-6.272, -7.501, 15.079], [-4.25, -1.8, 15.614], [-10.598, -2.947, 15.707], [-3.446, -5.256, 15.848], [-9.846, -6.349, 15.821], [-5.079, 1.605, 15.894], [-6.698, -2.2, 16.798], [-5.918, -5.52, 16.82], [-5.084, -9.033, 16.861], [-8.31, 4.64, 16.894], [-9.558, -0.986, 16.88], [-2.422, -3.104, 16.896], [-7.55, 1.298, 16.913], [-3.165, 0.123, 16.916], [-8.746, -4.333, 16.917], [-7.966, -7.684, 16.962], [-4.051, -6.987, 17.927], [-4.831, -3.531, 17.92], [-11.196, -4.698, 17.918], [-5.662, -0.173, 17.921], [-6.448, 3.272, 17.979], [-2.804, 2.08, 18.641], [-7.588, -5.826, 18.684], [-2.015, -1.295, 18.693], [-8.401, -2.438, 18.654], [-9.286, 0.979, 18.633], [-4.364, -8.892, 19.723], [-5.166, -5.447, 19.71], [-7.603, 4.8, 19.746], [-5.99, -2.042, 19.721], [-6.802, 1.35, 19.735], [-4.696, 3.486, 19.756], [-9.499, -4.448, 19.75], [-3.936, 0.111, 19.74], [-10.327, -1.048, 19.722], [-3.128, -3.3, 19.749], [-6.256, -7.479, 20.788], [-7.054, -4.07, 20.814], [-1.489, 0.477, 20.812], [-7.892, -0.653, 20.795], [-8.702, 2.756, 20.793], [-5.096, 1.618, 21.542], [-9.883, -6.347, 21.543], [-4.287, -1.777, 21.54], [-10.664, -2.94, 21.524], [-3.456, -5.197, 21.535], [-5.091, -8.982, 22.6], [-5.893, -5.608, 22.594], [-8.342, 4.632, 22.609], [-6.724, -2.168, 22.579], [-7.556, 1.271, 22.595], [-7.978, -7.723, 22.604], [-8.772, -4.344, 22.612], [-3.194, 0.239, 22.607], [-9.583, -0.928, 22.602], [-2.398, -3.151, 22.614], [-3.99, -6.998, 23.677], [-4.822, -3.588, 23.672], [-11.205, -4.714, 23.658], [-5.666, -0.128, 23.661], [-6.458, 3.271, 23.713], [-2.792, 2.136, 24.406], [-7.615, -5.859, 24.414], [-2.072, -1.254, 24.427], [-8.443, -2.462, 24.395], [-9.272, 0.966, 24.397]]}, "structure_relaxed_in_r2scan": {"lattice_angstrom": [[-8.019, 5.671, 0.0], [-4.01, -11.341, 0.0], [3.377, 1.66, 42.426]], "species": ["Pd", "Pd", "Pd", "Pd", "Pd", "Pd", "Pd", "Pd", "Pd", "Pd", "Ge", "Ge", "Ge", "Ge", "Ge", "Ge", "Ge", "Ge", "Ge", "Ge", "Pd", "Pd", "Pd", "Pd", "Pd", "Pd", "Pd", "Pd", "Pd", "Pd", "Ga", "Pd", "As", "Ga", "Ga", "As", "Ga", "Ga", "As", "As", "Ga", "As", "As", "As", "As", "Ga", "As", "As", "Ga", "Ga", "Ga", "Ga", "Ga", "Ga", "Ga", "Ga", "Ga", "As", "As", "As", "As", "As", "Ga", "As", "Ga", "As", "Ga", "As", "Ga", "As", "Ga", "As", "Ga", "As", "Ga", "As", "Ga", "As", "Ga", "As", "Ga", "As", "Ga", "As", "Ga", "As", "Ga", "As", "Ga", "As", "Ga", "As", "Ga", "As", "Ga", "As", "Ga", "As", "Ga", "As", "Ga", "As", "Ga", "As", "Ga", "As", "Ga", "As", "Ga", "As", "Ga", "As", "Ga", "As", "Ga", "As", "Ga", "As", "Ga", "As", "Ga", "As", "Ga", "As", "Ga", "As", "Ga", "As", "Ga", "As", "Ga", "As", "As", "As", "As", "As", "As", "Ga", "Ga", "Ga", "Ga", "Ga", "Ga", "Ga", "Ga", "Ga", "As", "As", "As", "As", "Ga", "As", "As", "Ga", "Ga", "As", "As", "As", "Ga", "Ga", "As", "Ga", "Pd", "Pd", "Pd", "Pd", "Pd", "Pd", "Pd", "Pd", "Pd", "Pd", "Pd", "Pd", "Ge", "Ge", "Ge", "Ge", "Ge", "Ge", "Ge", "Ge", "Ge", "Ge", "Pd", "Pd", "Pd", "Pd", "Pd", "Pd", "Pd", "Pd", "Pd", "Pd", "Ge", "Ge", "Ge", "Ge", "Ge", "Ge", "Ge", "Ge", "Ge", "Ge", "Pd", "Pd", "Pd", "Pd", "Pd", "Pd", "Pd", "Pd", "Pd", "Pd", "Ge", "Ge", "Ge", "Ge", "Ge", "Ge", "Ge", "Ge", "Ge", "Ge", "Pd", "Pd", "Pd", "Pd", "Pd", "Pd", "Pd", "Pd", "Pd", "Pd", "Ge", "Ge", "Ge", "Ge", "Ge", "Ge", "Ge", "Ge", "Ge", "Ge"], "cartesian_positions_angstrom": [[-9.331, -3.718, -17.075], [-10.185, -0.267, -16.991], [-8.442, -7.188, -16.999], [-7.27, -1.526, -16.99], [-8.098, 1.849, -16.99], [-5.632, -8.421, -16.992], [-3.669, 0.779, -16.957], [-2.957, -2.548, -16.942], [-6.429, -5.005, -16.987], [-0.826, -0.477, -16.96], [-10.342, -5.794, -15.977], [-3.182, -7.989, -15.919], [-5.594, 2.153, -15.914], [-4.07, -4.54, -15.866], [-4.838, -1.152, -15.8], [-7.72, -3.292, -15.161], [-6.774, -6.917, -15.121], [-1.32, -2.404, -15.031], [-1.992, 0.98, -15.092], [-8.649, 0.095, -15.051], [-10.065, -3.907, -14.323], [-2.991, -6.079, -14.268], [-8.025, 5.221, -14.259], [-7.342, 1.983, -14.197], [-9.22, -7.375, -14.223], [-6.759, -1.206, -14.205], [-4.918, -8.356, -14.213], [-5.925, -4.673, -14.183], [-4.555, 0.734, -14.124], [-3.688, -2.874, -14.037], [-8.216, -5.174, -13.286], [-2.095, 0.674, -12.688], [-4.094, -1.002, -12.286], [-5.91, -3.026, -12.242], [-6.082, 2.678, -12.11], [-3.852, -7.019, -12.091], [-2.063, -2.727, -12.1], [-9.971, -2.925, -12.065], [-7.928, -1.557, -12.011], [-8.057, 4.299, -11.987], [-5.994, -8.309, -11.934], [-8.119, -7.122, -11.778], [-2.007, -4.253, -10.112], [-5.971, -4.229, -10.046], [-6.024, 1.397, -10.025], [-8.002, -0.03, -10.104], [-2.006, 1.398, -10.013], [-10.05, -4.212, -9.968], [-4.005, -5.652, -10.026], [-4.026, -0.018, -9.994], [-8.002, 5.684, -9.956], [-8.042, -5.558, -9.882], [-1.996, -2.875, -8.058], [-6.018, -2.828, -8.028], [-6.018, 2.836, -8.027], [-10.018, -2.807, -7.99], [-5.998, -8.48, -8.0], [-8.019, -1.398, -8.037], [-4.0, -7.078, -8.027], [-3.998, -1.446, -8.012], [-8.026, 4.23, -7.995], [-8.015, -7.095, -7.987], [-4.01, 0.0, -6.015], [-6.015, -4.253, -6.015], [-8.019, -5.671, -6.015], [-6.015, 1.418, -6.015], [-4.01, -11.341, -6.015], [-2.005, -4.253, -6.015], [-4.01, -5.671, -6.015], [-2.005, 1.418, -6.015], [-8.019, 0.0, -6.015], [-10.024, -4.253, -6.015], [-6.015, -8.506, -4.01], [-4.01, -1.418, -4.01], [-6.015, -2.835, -4.01], [-8.019, -7.088, -4.01], [-10.024, -2.835, -4.01], [-8.019, 4.253, -4.01], [-2.005, -2.835, -4.01], [-4.01, -7.088, -4.01], [-6.015, 2.835, -4.01], [-8.019, -1.418, -4.01], [-4.01, -5.671, -2.005], [-2.005, 1.418, -2.005], [-4.01, 0.0, -2.005], [-6.015, -4.253, -2.005], [-8.019, 0.0, -2.005], [-10.024, -4.253, -2.005], [0.0, 0.0, -2.005], [-2.005, -4.253, -2.005], [-8.019, -5.671, -2.005], [-6.015, 1.418, -2.005], [-2.005, -2.835, 0.0], [-4.01, -7.088, 0.0], [-6.015, -8.506, 0.0], [-4.01, -1.418, 0.0], [-6.015, 2.835, 0.0], [-8.019, -1.418, 0.0], [-10.024, -2.835, 0.0], [-8.019, 4.253, 0.0], [-6.015, -2.835, 0.0], [-8.019, -7.088, 0.0], [0.0, 0.0, 2.005], [-2.005, -4.253, 2.005], [-4.01, -5.671, 2.005], [-6.015, -9.924, 2.005], [-8.019, -5.671, 2.005], [-6.015, 1.418, 2.005], [-8.019, 0.0, 2.005], [-10.024, -4.253, 2.005], [-4.01, 0.0, 2.005], [-6.015, -4.253, 2.005], [-10.024, -2.835, 4.01], [-8.019, 4.253, 4.01], [-2.005, -2.835, 4.01], [-4.01, -7.088, 4.01], [-6.015, -2.835, 4.01], [-8.019, -7.088, 4.01], [-6.015, 2.835, 4.01], [-8.019, -1.418, 4.01], [-6.015, -8.506, 4.01], [-4.01, -1.418, 4.01], [-8.019, 0.0, 6.015], [-10.024, -4.253, 6.015], [0.0, 0.0, 6.015], [-2.005, -4.253, 6.015], [-4.01, 0.0, 6.015], [-6.015, -4.253, 6.015], [-8.019, -5.671, 6.015], [-6.015, 1.418, 6.015], [-4.01, -5.671, 6.015], [-2.005, 1.418, 6.015], [-8.049, 4.237, 7.97], [-4.013, -7.106, 7.993], [-4.008, -1.436, 8.006], [-8.057, -7.087, 8.014], [-8.006, -1.392, 8.08], [-6.034, -8.465, 7.99], [-10.005, -2.806, 8.003], [-6.017, -2.823, 8.038], [-2.005, -2.869, 8.034], [-6.057, 2.823, 8.037], [-8.066, 5.741, 9.888], [-4.083, 0.058, 9.933], [-4.008, -5.706, 9.979], [-8.081, -5.614, 9.974], [-2.074, 1.459, 9.999], [-10.088, -4.203, 9.994], [-1.999, -4.321, 10.027], [-5.98, -4.23, 10.09], [-8.001, -0.077, 10.208], [-6.058, 1.462, 10.091], [-8.019, 4.26, 11.799], [-1.941, -2.849, 11.998], [-6.048, -8.327, 12.055], [-3.865, -1.1, 12.076], [-3.957, -6.965, 12.125], [-7.886, -6.656, 12.18], [-5.973, 2.918, 12.114], [-10.15, -3.109, 12.222], [-8.113, -1.509, 12.346], [-4.856, -3.437, 12.366], [-7.298, -4.044, 12.456], [-1.74, 0.568, 12.554], [-6.064, -1.822, 13.948], [-5.137, -5.456, 13.976], [-10.226, -0.907, 14.057], [-4.287, -8.894, 14.046], [-6.767, 1.434, 14.098], [-2.979, -3.516, 14.149], [-7.628, 4.86, 14.156], [-3.973, 0.197, 14.182], [-9.449, -4.526, 14.145], [-4.622, 3.356, 14.174], [-8.713, 2.76, 14.91], [-7.02, -4.042, 14.96], [-7.937, -0.534, 14.971], [-1.519, 0.509, 14.996], [-6.216, -7.506, 15.03], [-4.242, -1.802, 15.657], [-10.554, -2.964, 15.714], [-3.464, -5.259, 15.818], [-9.829, -6.368, 15.798], [-5.081, 1.619, 15.873], [-6.663, -2.203, 16.765], [-5.865, -5.586, 16.799], [-5.065, -9.023, 16.855], [-8.278, 4.624, 16.866], [-9.548, -0.943, 16.853], [-2.372, -3.169, 16.889], [-7.526, 1.254, 16.867], [-3.158, 0.178, 16.902], [-8.692, -4.361, 16.886], [-7.918, -7.713, 16.899], [-3.996, -7.009, 17.92], [-4.792, -3.57, 17.902], [-11.165, -4.714, 17.906], [-5.631, -0.185, 17.924], [-6.389, 3.239, 17.94], [-2.769, 2.074, 18.661], [-7.549, -5.868, 18.67], [-1.983, -1.322, 18.658], [-8.364, -2.459, 18.613], [-9.23, 0.954, 18.653], [-4.337, -8.864, 19.702], [-5.132, -5.453, 19.697], [-7.564, 4.769, 19.692], [-5.951, -2.056, 19.693], [-6.777, 1.36, 19.698], [-4.676, 3.467, 19.751], [-9.472, -4.465, 19.714], [-3.898, 0.074, 19.712], [-10.279, -1.084, 19.699], [-3.098, -3.322, 19.73], [-6.238, -7.472, 20.789], [-7.037, -4.063, 20.785], [-1.456, 0.474, 20.776], [-7.853, -0.663, 20.773], [-8.669, 2.762, 20.787], [-5.074, 1.609, 21.52], [-9.866, -6.323, 21.509], [-4.254, -1.783, 21.52], [-10.642, -2.944, 21.504], [-3.427, -5.199, 21.512], [-5.062, -9.026, 22.587], [-5.866, -5.62, 22.56], [-8.323, 4.639, 22.582], [-6.691, -2.187, 22.559], [-7.518, 1.216, 22.571], [-7.963, -7.729, 22.604], [-8.737, -4.331, 22.6], [-3.153, 0.237, 22.593], [-9.552, -0.937, 22.584], [-2.342, -3.175, 22.594], [-3.956, -7.021, 23.63], [-4.774, -3.607, 23.642], [-11.179, -4.741, 23.654], [-5.602, -0.156, 23.639], [-6.433, 3.242, 23.649], [-2.788, 2.114, 24.382], [-7.573, -5.858, 24.376], [-2.009, -1.295, 24.392], [-8.388, -2.478, 24.366], [-9.216, 0.937, 24.379]]}}, {"contact_face": "(100)", "contact_strains_percent": [6.7, -4.6], "area_angstrom2": 91.0, "formula": "As52Ga52Ge40Pd50", "electron_barrier_eV": 0.58, "hole_barrier_eV": 0.64, "interface_energy_J_per_m2": 0.84, "k_mesh": [4, 2, 1], "largest_force_eV_per_angstrom": 0.119, "relaxation_settled": true, "thickest_mixed_layer_angstrom": 0.6, "contact_atoms": 90, "contact_atoms_over_3.6_angstrom_from_the_semiconductors": 60, "structure_from_the_learned_potential": {"lattice_angstrom": [[4.01, 5.671, 0.0], [-12.029, 5.671, 0.0], [1.572, 2.067, 42.007]], "species": ["Pd", "Pd", "Pd", "Pd", "Pd", "Pd", "Pd", "Pd", "Ge", "Ge", "Ge", "Ge", "Ge", "Ge", "Ge", "Ge", "Pd", "Pd", "Pd", "Pd", "Pd", "Pd", "Pd", "Pd", "Pd", "As", "Ga", "As", "Ga", "Ga", "Ga", "As", "As", "As", "Ga", "As", "As", "As", "Ga", "Ga", "Ga", "Ga", "Ga", "Ga", "Ga", "As", "As", "As", "As", "Ga", "As", "Ga", "As", "Ga", "As", "Ga", "As", "Ga", "As", "Ga", "As", "Ga", "As", "Ga", "As", "Ga", "As", "Ga", "As", "Ga", "As", "Ga", "As", "Ga", "As", "Ga", "As", "Ga", "As", "Ga", "As", "Ga", "As", "Ga", "As", "Ga", "As", "Ga", "As", "Ga", "As", "Ga", "As", "Ga", "As", "Ga", "As", "Ga", "As", "Ga", "As", "Ga", "As", "Ga", "As", "As", "As", "As", "As", "Ga", "Ga", "Ga", "Ga", "Ga", "Ga", "Ga", "Ga", "As", "As", "As", "As", "Pd", "Ga", "As", "As", "As", "As", "Ga", "Ga", "Ga", "Pd", "Pd", "Pd", "Pd", "Pd", "Pd", "Pd", "Pd", "Ge", "Ge", "Ge", "Ge", "Ge", "Ge", "Ge", "Ge", "Pd", "Pd", "Pd", "Pd", "Pd", "Pd", "Pd", "Pd", "Ge", "Ge", "Ge", "Ge", "Ge", "Ge", "Ge", "Ge", "Pd", "Pd", "Pd", "Pd", "Pd", "Pd", "Pd", "Pd", "Ge", "Ge", "Ge", "Ge", "Ge", "Ge", "Ge", "Ge", "Pd", "Pd", "Pd", "Pd", "Pd", "Pd", "Pd", "Pd", "Ge", "Ge", "Ge", "Ge", "Ge", "Ge", "Ge", "Ge"], "cartesian_positions_angstrom": [[-7.671, 7.63, -16.755], [-0.653, 6.089, -16.799], [-4.738, 7.307, -16.781], [-2.783, 3.175, -16.789], [-6.834, 4.333, -16.77], [0.211, 2.925, -16.759], [2.309, 5.897, -16.717], [-5.772, 10.221, -16.691], [-4.594, 4.88, -15.775], [-2.501, 7.669, -15.73], [-9.651, 9.256, -15.637], [-11.519, 6.302, -15.508], [-1.081, 4.186, -15.017], [0.926, 7.032, -14.912], [-6.055, 8.294, -14.808], [-7.975, 5.581, -14.92], [-8.447, 7.861, -14.047], [-4.128, 6.735, -14.017], [-6.132, 3.762, -14.004], [-1.27, 6.434, -13.98], [-3.225, 3.66, -13.994], [0.618, 2.603, -13.892], [-10.117, 5.073, -13.858], [2.741, 5.691, -13.805], [-6.594, 6.234, -12.847], [0.51, 4.942, -12.679], [-1.572, 2.29, -12.581], [-4.43, 4.942, -12.306], [-2.624, 7.779, -12.216], [-6.2, 8.547, -11.98], [-9.864, 8.226, -11.989], [-8.118, 4.26, -12.074], [-8.134, 10.034, -11.985], [-1.963, 1.556, -10.154], [0.13, 5.666, -10.229], [-1.973, 6.996, -10.028], [-6.059, 7.098, -9.96], [-10.036, 7.025, -9.914], [-8.029, 5.622, -9.988], [-4.044, 5.677, -9.94], [-8.083, 11.384, -9.943], [-1.966, 2.857, -8.056], [-2.008, 8.474, -8.03], [-10.037, 8.526, -7.984], [-6.042, 8.537, -7.972], [0.029, 4.301, -8.112], [-4.016, 4.21, -8.012], [-8.045, 9.928, -7.991], [-8.016, 4.214, -8.0], [-8.019, 5.671, -6.015], [-6.015, 7.088, -6.015], [-4.01, 5.671, -6.015], [-2.005, 7.088, -6.015], [0.0, 0.0, -6.015], [-10.024, 7.088, -6.015], [0.0, 5.671, -6.015], [-2.005, 1.418, -6.015], [-6.015, 8.506, -4.01], [-8.019, 4.253, -4.01], [-6.015, 2.835, -4.01], [-4.01, 4.253, -4.01], [2.005, 2.835, -4.01], [-8.019, 9.924, -4.01], [-2.005, 2.835, -4.01], [0.0, 4.253, -4.01], [-8.019, 5.671, -2.005], [-6.015, 7.088, -2.005], [-4.01, 5.671, -2.005], [-2.005, 7.088, -2.005], [-12.029, 5.671, -2.005], [-10.024, 7.088, -2.005], [0.0, 5.671, -2.005], [-2.005, 1.418, -2.005], [-6.015, 8.506, 0.0], [-8.019, 4.253, 0.0], [-6.015, 2.835, 0.0], [-4.01, 4.253, 0.0], [2.005, 2.835, 0.0], [-8.019, 9.924, 0.0], [-2.005, 2.835, 0.0], [0.0, 4.253, 0.0], [-8.019, 5.671, 2.005], [-6.015, 7.088, 2.005], [-4.01, 5.671, 2.005], [-2.005, 7.088, 2.005], [0.0, 0.0, 2.005], [-10.024, 7.088, 2.005], [0.0, 5.671, 2.005], [-2.005, 1.418, 2.005], [-6.015, 8.506, 4.01], [-8.019, 4.253, 4.01], [-6.015, 2.835, 4.01], [-4.01, 4.253, 4.01], [-10.024, 8.506, 4.01], [-8.019, 9.924, 4.01], [-2.005, 2.835, 4.01], [0.0, 4.253, 4.01], [-8.019, 5.671, 6.015], [-6.015, 7.088, 6.015], [-4.01, 5.671, 6.015], [-2.005, 7.088, 6.015], [0.0, 0.0, 6.015], [-10.024, 7.088, 6.015], [0.0, 5.671, 6.015], [-2.005, 1.418, 6.015], [-0.017, 4.252, 8.004], [-8.002, 4.22, 8.01], [-4.016, 4.22, 8.016], [-8.024, 9.937, 8.044], [-10.036, 8.537, 7.998], [-6.028, 8.524, 8.015], [-2.005, 2.824, 8.006], [-1.993, 8.462, 8.064], [-8.036, 5.735, 9.9], [0.008, 5.652, 10.005], [-3.994, 5.566, 10.049], [-8.016, 11.367, 10.048], [-10.034, 7.122, 10.005], [-2.016, 1.436, 10.019], [-5.982, 7.111, 10.053], [-2.031, 7.057, 10.126], [-4.222, 7.852, 11.884], [-1.912, 2.908, 11.975], [0.138, 4.307, 12.082], [-8.315, 4.681, 12.121], [-8.08, 10.115, 12.181], [-4.101, 4.3, 12.198], [-9.85, 8.317, 12.16], [-6.723, 7.873, 12.388], [-1.551, 7.916, 12.461], [-6.117, 9.985, 13.816], [-8.295, 6.537, 13.813], [2.031, 5.18, 13.83], [-5.186, 6.039, 13.838], [-1.082, 5.647, 13.875], [-0.282, 2.16, 13.886], [-3.175, 9.34, 14.008], [-3.273, 2.437, 14.017], [-3.048, 6.924, 14.728], [-9.957, 8.33, 14.774], [-7.94, 11.306, 15.042], [-5.04, 4.023, 15.176], [-6.489, 7.644, 15.244], [-1.561, 3.551, 15.484], [0.606, 6.18, 15.581], [-8.564, 4.839, 15.771], [2.347, 4.467, 16.636], [-6.751, 9.714, 16.659], [-8.594, 7.29, 16.645], [-1.662, 5.847, 16.691], [-2.789, 8.658, 16.717], [-4.598, 6.142, 16.681], [0.42, 2.054, 16.641], [-3.692, 2.776, 16.796], [0.138, 4.208, 17.806], [-4.924, 8.313, 17.956], [-1.759, 1.25, 17.69], [-6.85, 5.503, 17.683], [-3.331, 4.766, 18.411], [-8.338, 9.05, 18.522], [-1.404, 7.672, 18.524], [-10.384, 6.266, 18.231], [-0.218, 2.176, 19.526], [-5.258, 6.231, 19.535], [1.887, 5.133, 19.498], [-3.168, 9.425, 19.539], [-1.139, 5.326, 19.565], [-6.116, 9.813, 19.564], [-3.14, 2.394, 19.556], [-8.232, 6.605, 19.529], [-9.989, 8.359, 20.542], [-3.048, 6.975, 20.554], [-7.982, 11.249, 20.687], [-4.968, 4.034, 20.695], [-1.51, 3.422, 21.315], [-6.5, 7.691, 21.16], [0.581, 6.173, 21.328], [-8.515, 4.862, 21.404], [0.416, 1.849, 22.392], [-4.643, 6.129, 22.387], [2.347, 4.479, 22.388], [-2.711, 8.757, 22.385], [-1.679, 5.838, 22.372], [-6.765, 9.908, 22.429], [-3.714, 2.791, 22.404], [-8.653, 7.308, 22.419], [0.111, 4.138, 23.451], [-4.903, 8.376, 23.539], [-1.776, 1.202, 23.485], [-6.891, 5.543, 23.431], [-3.384, 4.784, 24.065], [-8.352, 9.043, 24.297], [-1.358, 7.638, 24.189], [-10.377, 6.271, 24.143]]}, "structure_relaxed_in_r2scan": {"lattice_angstrom": [[4.01, 5.671, 0.0], [-12.029, 5.671, 0.0], [1.626, 2.04, 42.015]], "species": ["Pd", "Pd", "Pd", "Pd", "Pd", "Pd", "Pd", "Pd", "Ge", "Ge", "Ge", "Ge", "Ge", "Ge", "Ge", "Ge", "Pd", "Pd", "Pd", "Pd", "Pd", "Pd", "Pd", "Pd", "Pd", "As", "Ga", "As", "Ga", "Ga", "Ga", "As", "As", "As", "Ga", "As", "As", "As", "Ga", "Ga", "Ga", "Ga", "Ga", "Ga", "Ga", "As", "As", "As", "As", "Ga", "As", "Ga", "As", "Ga", "As", "Ga", "As", "Ga", "As", "Ga", "As", "Ga", "As", "Ga", "As", "Ga", "As", "Ga", "As", "Ga", "As", "Ga", "As", "Ga", "As", "Ga", "As", "Ga", "As", "Ga", "As", "Ga", "As", "Ga", "As", "Ga", "As", "Ga", "As", "Ga", "As", "Ga", "As", "Ga", "As", "Ga", "As", "Ga", "As", "Ga", "As", "Ga", "As", "Ga", "As", "As", "As", "As", "As", "Ga", "Ga", "Ga", "Ga", "Ga", "Ga", "Ga", "Ga", "As", "As", "As", "As", "Pd", "Ga", "As", "As", "As", "As", "Ga", "Ga", "Ga", "Pd", "Pd", "Pd", "Pd", "Pd", "Pd", "Pd", "Pd", "Ge", "Ge", "Ge", "Ge", "Ge", "Ge", "Ge", "Ge", "Pd", "Pd", "Pd", "Pd", "Pd", "Pd", "Pd", "Pd", "Ge", "Ge", "Ge", "Ge", "Ge", "Ge", "Ge", "Ge", "Pd", "Pd", "Pd", "Pd", "Pd", "Pd", "Pd", "Pd", "Ge", "Ge", "Ge", "Ge", "Ge", "Ge", "Ge", "Ge", "Pd", "Pd", "Pd", "Pd", "Pd", "Pd", "Pd", "Pd", "Ge", "Ge", "Ge", "Ge", "Ge", "Ge", "Ge", "Ge"], "cartesian_positions_angstrom": [[-7.72, 7.669, -16.786], [-0.774, 6.062, -16.769], [-4.848, 7.216, -16.735], [-2.802, 3.261, -16.778], [-6.833, 4.453, -16.751], [0.131, 2.898, -16.729], [2.237, 5.843, -16.726], [-5.806, 10.344, -16.661], [-4.609, 4.885, -15.654], [-2.583, 7.725, -15.739], [-9.74, 9.236, -15.627], [-11.619, 6.318, -15.496], [-1.17, 4.176, -14.958], [0.857, 6.994, -14.988], [-6.136, 8.384, -14.828], [-8.04, 5.625, -14.915], [-8.497, 7.88, -14.057], [-4.155, 6.946, -13.945], [-6.234, 3.768, -13.972], [-1.326, 6.455, -13.982], [-3.316, 3.548, -13.953], [0.56, 2.624, -13.856], [-10.211, 5.164, -13.853], [2.667, 5.635, -13.816], [-6.612, 6.284, -12.865], [0.429, 4.961, -12.642], [-1.651, 2.197, -12.594], [-4.393, 5.049, -12.357], [-2.529, 7.807, -12.146], [-6.132, 8.559, -11.972], [-9.882, 8.212, -11.997], [-8.081, 4.272, -12.033], [-8.107, 10.0, -11.98], [-1.967, 1.549, -10.141], [0.131, 5.653, -10.201], [-1.951, 6.983, -9.96], [-6.016, 7.104, -9.928], [-10.021, 7.013, -9.91], [-7.982, 5.641, -9.971], [-4.022, 5.66, -9.975], [-8.078, 11.378, -9.952], [-1.964, 2.854, -8.047], [-1.998, 8.489, -8.013], [-10.035, 8.52, -7.99], [-6.036, 8.542, -7.971], [0.029, 4.295, -8.089], [-4.006, 4.216, -8.012], [-8.041, 9.932, -7.992], [-8.009, 4.224, -7.988], [-8.019, 5.671, -6.015], [-6.015, 7.088, -6.015], [-4.01, 5.671, -6.015], [-2.005, 7.088, -6.015], [0.0, 0.0, -6.015], [-10.024, 7.088, -6.015], [0.0, 5.671, -6.015], [-2.005, 1.418, -6.015], [-6.015, 8.506, -4.01], [-8.019, 4.253, -4.01], [-6.015, 2.835, -4.01], [-4.01, 4.253, -4.01], [2.005, 2.835, -4.01], [-8.019, 9.924, -4.01], [-2.005, 2.835, -4.01], [0.0, 4.253, -4.01], [-8.019, 5.671, -2.005], [-6.015, 7.088, -2.005], [-4.01, 5.671, -2.005], [-2.005, 7.088, -2.005], [-12.029, 5.671, -2.005], [-10.024, 7.088, -2.005], [0.0, 5.671, -2.005], [-2.005, 1.418, -2.005], [-6.015, 8.506, 0.0], [-8.019, 4.253, 0.0], [-6.015, 2.835, 0.0], [-4.01, 4.253, 0.0], [2.005, 2.835, 0.0], [-8.019, 9.924, 0.0], [-2.005, 2.835, 0.0], [0.0, 4.253, 0.0], [-8.019, 5.671, 2.005], [-6.015, 7.088, 2.005], [-4.01, 5.671, 2.005], [-2.005, 7.088, 2.005], [0.0, 0.0, 2.005], [-10.024, 7.088, 2.005], [0.0, 5.671, 2.005], [-2.005, 1.418, 2.005], [-6.015, 8.506, 4.01], [-8.019, 4.253, 4.01], [-6.015, 2.835, 4.01], [-4.01, 4.253, 4.01], [-10.024, 8.506, 4.01], [-8.019, 9.924, 4.01], [-2.005, 2.835, 4.01], [0.0, 4.253, 4.01], [-8.019, 5.671, 6.015], [-6.015, 7.088, 6.015], [-4.01, 5.671, 6.015], [-2.005, 7.088, 6.015], [0.0, 0.0, 6.015], [-10.024, 7.088, 6.015], [0.0, 5.671, 6.015], [-2.005, 1.418, 6.015], [-0.011, 4.261, 8.001], [-7.998, 4.225, 8.0], [-4.026, 4.21, 7.995], [-8.019, 9.944, 8.035], [-10.032, 8.548, 7.988], [-6.018, 8.529, 8.012], [-2.004, 2.83, 8.008], [-2.008, 8.451, 8.066], [-8.031, 5.748, 9.89], [0.02, 5.644, 10.018], [-4.007, 5.548, 10.033], [-8.005, 11.362, 10.052], [-10.032, 7.126, 9.961], [-2.007, 1.44, 10.01], [-5.972, 7.113, 10.024], [-2.039, 7.028, 10.102], [-4.147, 7.883, 11.833], [-1.918, 2.898, 11.986], [0.161, 4.281, 12.081], [-8.272, 4.732, 12.104], [-8.102, 10.098, 12.168], [-4.13, 4.263, 12.165], [-9.825, 8.275, 12.143], [-6.643, 7.872, 12.402], [-1.577, 7.899, 12.456], [-6.095, 9.988, 13.791], [-8.346, 6.587, 13.768], [1.998, 5.198, 13.836], [-5.184, 6.053, 13.81], [-1.065, 5.69, 13.839], [-0.277, 2.114, 13.842], [-3.201, 9.372, 14.018], [-3.285, 2.409, 14.004], [-3.038, 6.951, 14.741], [-9.984, 8.367, 14.774], [-7.938, 11.305, 15.013], [-5.041, 4.036, 15.154], [-6.487, 7.638, 15.219], [-1.546, 3.518, 15.42], [0.594, 6.204, 15.615], [-8.579, 4.865, 15.764], [2.364, 4.526, 16.632], [-6.763, 9.709, 16.631], [-8.598, 7.28, 16.61], [-1.707, 5.749, 16.659], [-2.771, 8.669, 16.714], [-4.61, 6.152, 16.652], [0.421, 2.037, 16.634], [-3.677, 2.849, 16.783], [0.135, 4.203, 17.803], [-4.926, 8.326, 17.943], [-1.762, 1.271, 17.728], [-6.836, 5.495, 17.712], [-3.352, 4.795, 18.435], [-8.34, 9.059, 18.506], [-1.381, 7.635, 18.495], [-10.353, 6.271, 18.23], [-0.2, 2.188, 19.511], [-5.255, 6.277, 19.55], [1.836, 5.085, 19.498], [-3.199, 9.384, 19.534], [-1.148, 5.318, 19.56], [-6.12, 9.813, 19.556], [-3.13, 2.408, 19.552], [-8.206, 6.644, 19.511], [-10.01, 8.386, 20.605], [-3.048, 6.978, 20.64], [-8.01, 11.222, 20.647], [-4.97, 4.036, 20.664], [-1.49, 3.38, 21.309], [-6.52, 7.69, 21.177], [0.53, 6.178, 21.338], [-8.502, 4.888, 21.385], [0.375, 1.759, 22.38], [-4.678, 6.068, 22.414], [2.388, 4.576, 22.415], [-2.651, 8.895, 22.402], [-1.733, 5.732, 22.396], [-6.743, 9.926, 22.416], [-3.705, 2.848, 22.413], [-8.681, 7.29, 22.441], [0.135, 4.1, 23.461], [-4.862, 8.388, 23.496], [-1.812, 1.232, 23.526], [-6.881, 5.554, 23.539], [-3.378, 4.78, 24.106], [-8.342, 9.09, 24.267], [-1.367, 7.633, 24.125], [-10.352, 6.272, 24.14]]}}, {"contact_face": "(010)", "contact_strains_percent": [-1.8, -4.3], "area_angstrom2": 68.2, "formula": "As39Ga40Ge25Pd29", "electron_barrier_eV": 0.72, "hole_barrier_eV": 0.51, "interface_energy_J_per_m2": 0.91, "k_mesh": [6, 2, 1], "largest_force_eV_per_angstrom": 0.058, "relaxation_settled": true, "thickest_mixed_layer_angstrom": 0.8, "contact_atoms": 54, "contact_atoms_over_3.6_angstrom_from_the_semiconductors": 36, "structure_from_the_learned_potential": {"lattice_angstrom": [[0.0, 5.671, 0.0], [-12.029, 0.0, 0.0], [0.524, -0.056, 39.515]], "species": ["Pd", "Ge", "Pd", "Ge", "Ge", "Ge", "Pd", "Pd", "Pd", "Pd", "Ge", "Pd", "Pd", "Ge", "Ge", "Ga", "As", "As", "Ga", "As", "Ga", "As", "As", "As", "Ga", "Ga", "Ga", "Ga", "Ga", "Ga", "As", "As", "As", "Ga", "As", "Ga", "As", "Ga", "As", "Ga", "As", "Ga", "As", "Ga", "As", "Ga", "As", "Ga", "As", "Ga", "As", "Ga", "As", "Ga", "As", "Ga", "As", "Ga", "As", "Ga", "As", "Ga", "As", "Ga", "As", "Ga", "As", "Ga", "As", "Ga", "As", "Ga", "As", "Ga", "As", "As", "As", "As", "Ga", "Ga", "Ga", "Ga", "Ga", "Ga", "As", "As", "As", "As", "Ga", "Ga", "As", "Ga", "As", "Pd", "Ge", "Pd", "Ga", "Pd", "Ge", "Pd", "Pd", "Ge", "Pd", "Pd", "Ge", "Ge", "Ge", "Pd", "Pd", "Ge", "Ge", "Ge", "Ge", "Pd", "Pd", "Pd", "Pd", "Pd", "Pd", "Pd", "Pd", "Ge", "Ge", "Ge", "Ge", "Ge", "Ge", "Ge", "Ge", "Pd", "Pd", "Pd", "Pd"], "cartesian_positions_angstrom": [[-10.046, 2.854, -16.185], [-7.791, 3.92, -15.978], [-9.414, 5.76, -16.069], [-11.73, 1.028, -16.035], [-5.679, 0.943, -15.948], [-1.558, 3.742, -15.955], [-3.247, 5.621, -15.923], [-3.943, 2.771, -15.894], [-6.438, 2.674, -14.364], [-0.816, 5.448, -14.293], [-4.787, 4.547, -14.229], [-7.123, 5.58, -14.182], [-0.184, 2.653, -14.193], [-2.473, 1.588, -14.144], [-8.86, 1.722, -14.17], [-9.947, 2.877, -12.171], [-12.017, 4.331, -12.189], [-7.999, 4.425, -12.094], [-1.99, 2.834, -11.99], [-4.028, 4.206, -11.917], [-6.121, 2.898, -11.811], [-10.02, 1.463, -10.106], [-1.974, 1.397, -10.023], [-6.044, 1.375, -9.953], [-11.989, 5.667, -10.062], [-8.059, 5.67, -9.997], [-4.0, 5.717, -9.989], [-10.033, 2.816, -8.04], [-1.984, 2.835, -8.023], [-6.02, 2.855, -8.0], [-12.015, 4.258, -8.04], [-3.998, 4.247, -8.022], [-8.04, 4.244, -8.009], [0.0, 0.0, -6.015], [-2.005, 1.418, -6.015], [-8.019, 0.0, -6.015], [-10.024, 1.418, -6.015], [-4.01, 0.0, -6.015], [-6.015, 1.418, -6.015], [-10.024, 2.835, -4.01], [0.0, 4.253, -4.01], [-6.015, 2.835, -4.01], [-8.019, 4.253, -4.01], [-2.005, 2.835, -4.01], [-4.01, 4.253, -4.01], [-8.019, 0.0, -2.005], [-10.024, 1.418, -2.005], [-4.01, 0.0, -2.005], [-6.015, 1.418, -2.005], [0.0, 0.0, -2.005], [-2.005, 1.418, -2.005], [-6.015, 2.835, 0.0], [-8.019, 4.253, 0.0], [-2.005, 2.835, 0.0], [-4.01, 4.253, 0.0], [-10.024, 2.835, 0.0], [-12.029, 4.253, 0.0], [-4.01, 0.0, 2.005], [-6.015, 1.418, 2.005], [0.0, 0.0, 2.005], [-2.005, 1.418, 2.005], [-8.019, 0.0, 2.005], [-10.024, 1.418, 2.005], [-2.005, 2.835, 4.01], [-4.01, 4.253, 4.01], [-10.024, 2.835, 4.01], [-12.029, 4.253, 4.01], [-6.015, 2.835, 4.01], [-8.019, 4.253, 4.01], [0.0, 0.0, 6.015], [-2.005, 1.418, 6.015], [-8.019, 0.0, 6.015], [-10.024, 1.418, 6.015], [-4.01, 0.0, 6.015], [-6.015, 1.418, 6.015], [-8.029, 4.243, 8.014], [-12.021, 4.249, 8.02], [-4.02, 4.258, 8.04], [-10.029, 2.828, 8.012], [-1.999, 2.844, 8.019], [-6.028, 2.834, 8.028], [-4.021, 5.753, 10.005], [-8.064, 5.633, 10.024], [-11.975, 5.654, 10.032], [-1.96, 1.383, 10.0], [-6.085, 1.416, 10.043], [-10.01, 1.446, 10.038], [-4.0, 4.174, 11.899], [-6.155, 2.917, 11.983], [-1.972, 2.8, 11.968], [-12.011, 4.298, 12.132], [-9.97, 2.787, 12.128], [-8.103, 4.496, 12.21], [-9.922, 0.519, 13.34], [-1.969, 1.607, 14.179], [-11.618, 2.599, 14.247], [-8.19, 1.816, 14.31], [-6.608, 5.488, 14.245], [-4.258, 4.524, 14.291], [-0.369, 5.424, 14.336], [-5.852, 2.628, 14.459], [-1.044, 3.683, 15.976], [-2.739, 5.59, 15.949], [-3.428, 2.733, 15.985], [-5.166, 0.857, 16.031], [-11.181, 0.974, 16.06], [-7.218, 3.893, 16.08], [-8.894, 5.691, 16.203], [-9.488, 2.825, 16.267], [-2.204, 1.663, 17.897], [-8.15, 1.656, 17.976], [-4.065, 4.498, 17.862], [-10.175, 4.524, 17.993], [-0.538, 5.496, 17.886], [-6.472, 5.51, 17.982], [-11.839, 2.671, 17.978], [-5.784, 2.686, 17.82], [-3.532, 2.772, 19.788], [-9.513, 2.734, 19.794], [-2.816, 5.603, 19.786], [-8.768, 5.568, 19.804], [-11.211, 0.888, 19.772], [-5.178, 0.968, 19.807], [-1.162, 3.782, 19.772], [-7.069, 3.72, 19.799], [-2.203, 1.664, 21.671], [-8.153, 1.65, 21.62], [-4.07, 4.484, 21.715], [-10.168, 4.527, 21.62], [-0.529, 5.502, 21.644], [-6.473, 5.502, 21.634], [-11.84, 2.675, 21.568], [-5.791, 2.684, 21.775]]}, "structure_relaxed_in_r2scan": {"lattice_angstrom": [[0.0, 5.671, 0.0], [-12.029, 0.0, 0.0], [0.526, -0.045, 39.443]], "species": ["Pd", "Ge", "Pd", "Ge", "Ge", "Ge", "Pd", "Pd", "Pd", "Pd", "Ge", "Pd", "Pd", "Ge", "Ge", "Ga", "As", "As", "Ga", "As", "Ga", "As", "As", "As", "Ga", "Ga", "Ga", "Ga", "Ga", "Ga", "As", "As", "As", "Ga", "As", "Ga", "As", "Ga", "As", "Ga", "As", "Ga", "As", "Ga", "As", "Ga", "As", "Ga", "As", "Ga", "As", "Ga", "As", "Ga", "As", "Ga", "As", "Ga", "As", "Ga", "As", "Ga", "As", "Ga", "As", "Ga", "As", "Ga", "As", "Ga", "As", "Ga", "As", "Ga", "As", "As", "As", "As", "Ga", "Ga", "Ga", "Ga", "Ga", "Ga", "As", "As", "As", "As", "Ga", "Ga", "As", "Ga", "As", "Pd", "Ge", "Pd", "Ga", "Pd", "Ge", "Pd", "Pd", "Ge", "Pd", "Pd", "Ge", "Ge", "Ge", "Pd", "Pd", "Ge", "Ge", "Ge", "Ge", "Pd", "Pd", "Pd", "Pd", "Pd", "Pd", "Pd", "Pd", "Ge", "Ge", "Ge", "Ge", "Ge", "Ge", "Ge", "Ge", "Pd", "Pd", "Pd", "Pd"], "cartesian_positions_angstrom": [[-10.064, 2.837, -16.132], [-7.787, 3.906, -15.965], [-9.437, 5.721, -16.049], [-11.73, 1.033, -16.018], [-5.651, 0.927, -15.946], [-1.561, 3.715, -15.974], [-3.244, 5.595, -15.892], [-3.929, 2.755, -15.85], [-6.412, 2.66, -14.348], [-0.803, 5.421, -14.296], [-4.769, 4.545, -14.193], [-7.086, 5.57, -14.188], [-0.246, 2.631, -14.162], [-2.516, 1.524, -14.09], [-8.818, 1.725, -14.182], [-9.93, 2.885, -12.216], [-12.013, 4.322, -12.186], [-8.002, 4.442, -12.078], [-2.011, 2.85, -11.976], [-4.047, 4.205, -11.875], [-6.15, 2.882, -11.817], [-10.022, 1.49, -10.119], [-1.972, 1.405, -10.013], [-6.046, 1.378, -9.943], [-11.984, 5.676, -10.073], [-8.068, 5.682, -9.993], [-4.003, 5.727, -9.967], [-10.038, 2.818, -8.043], [-1.979, 2.843, -8.016], [-6.022, 2.864, -7.998], [-12.014, 4.269, -8.044], [-3.996, 4.248, -8.011], [-8.045, 4.249, -8.01], [0.0, 0.0, -6.015], [-2.005, 1.418, -6.015], [-8.019, 0.0, -6.015], [-10.024, 1.418, -6.015], [-4.01, 0.0, -6.015], [-6.015, 1.418, -6.015], [-10.024, 2.835, -4.01], [0.0, 4.253, -4.01], [-6.015, 2.835, -4.01], [-8.019, 4.253, -4.01], [-2.005, 2.835, -4.01], [-4.01, 4.253, -4.01], [-8.019, 0.0, -2.005], [-10.024, 1.418, -2.005], [-4.01, 0.0, -2.005], [-6.015, 1.418, -2.005], [0.0, 0.0, -2.005], [-2.005, 1.418, -2.005], [-6.015, 2.835, 0.0], [-8.019, 4.253, 0.0], [-2.005, 2.835, 0.0], [-4.01, 4.253, 0.0], [-10.024, 2.835, 0.0], [-12.029, 4.253, 0.0], [-4.01, 0.0, 2.005], [-6.015, 1.418, 2.005], [0.0, 0.0, 2.005], [-2.005, 1.418, 2.005], [-8.019, 0.0, 2.005], [-10.024, 1.418, 2.005], [-2.005, 2.835, 4.01], [-4.01, 4.253, 4.01], [-10.024, 2.835, 4.01], [-12.029, 4.253, 4.01], [-6.015, 2.835, 4.01], [-8.019, 4.253, 4.01], [0.0, 0.0, 6.015], [-2.005, 1.418, 6.015], [-8.019, 0.0, 6.015], [-10.024, 1.418, 6.015], [-4.01, 0.0, 6.015], [-6.015, 1.418, 6.015], [-8.029, 4.25, 8.016], [-12.025, 4.257, 8.026], [-4.018, 4.262, 8.038], [-10.034, 2.84, 8.007], [-1.998, 2.844, 8.022], [-6.027, 2.839, 8.031], [-4.026, 5.764, 10.004], [-8.073, 5.669, 10.011], [-11.964, 5.662, 10.045], [-1.956, 1.394, 10.015], [-6.082, 1.435, 10.06], [-10.015, 1.469, 10.025], [-4.006, 4.188, 11.893], [-6.201, 2.956, 12.011], [-1.958, 2.831, 11.983], [-11.954, 4.292, 12.143], [-9.945, 2.733, 12.166], [-8.149, 4.509, 12.16], [-9.898, 0.497, 13.454], [-2.012, 1.575, 14.16], [-11.652, 2.592, 14.261], [-8.152, 1.857, 14.285], [-6.62, 5.479, 14.255], [-4.249, 4.525, 14.286], [-0.406, 5.383, 14.341], [-5.834, 2.616, 14.47], [-1.058, 3.644, 16.001], [-2.746, 5.576, 15.941], [-3.432, 2.731, 15.984], [-5.156, 0.842, 16.048], [-11.155, 0.96, 16.019], [-7.215, 3.874, 16.103], [-8.889, 5.668, 16.233], [-9.483, 2.818, 16.246], [-2.2, 1.668, 17.9], [-8.124, 1.67, 17.984], [-4.063, 4.493, 17.868], [-10.188, 4.512, 18.01], [-0.535, 5.498, 17.804], [-6.47, 5.497, 17.978], [-11.828, 2.646, 17.992], [-5.761, 2.679, 17.816], [-3.522, 2.765, 19.784], [-9.505, 2.734, 19.785], [-2.815, 5.615, 19.762], [-8.764, 5.576, 19.794], [-11.209, 0.864, 19.738], [-5.175, 0.972, 19.784], [-1.163, 3.81, 19.743], [-7.077, 3.707, 19.776], [-2.183, 1.671, 21.637], [-8.137, 1.661, 21.597], [-4.076, 4.484, 21.674], [-10.178, 4.521, 21.575], [-0.523, 5.499, 21.638], [-6.475, 5.498, 21.596], [-11.82, 2.661, 21.496], [-5.784, 2.679, 21.742]]}}, {"contact_face": "(102)", "contact_strains_percent": [3.2, -5.8], "area_angstrom2": 91.0, "formula": "As52Ga51Ge31Pd39", "electron_barrier_eV": 0.88, "hole_barrier_eV": 0.34, "interface_energy_J_per_m2": 0.9, "rough_electron_barriers_at_the_semiconductors_upper_and_lower_faces_from_the_field_in_its_middle_eV": [1.03, 0.74], "k_mesh": [4, 2, 1], "largest_force_eV_per_angstrom": 0.046, "relaxation_settled": true, "thickest_mixed_layer_angstrom": 1.8, "contact_atoms": 70, "contact_atoms_over_3.6_angstrom_from_the_semiconductors": 36, "structure_from_the_learned_potential": {"lattice_angstrom": [[4.01, 5.671, 0.0], [-12.029, 5.671, 0.0], [-2.831, 4.573, 38.251]], "species": ["Pd", "Pd", "Ge", "Ge", "Pd", "Pd", "Ge", "Ge", "Ge", "Ge", "Pd", "Pd", "Ge", "Ge", "Pd", "Pd", "Pd", "Pd", "Pd", "Ga", "Ga", "As", "As", "Ga", "Pd", "As", "As", "Ga", "As", "As", "As", "Ga", "Ga", "As", "Ga", "Ga", "Ga", "Ga", "Ga", "Ga", "As", "As", "As", "As", "Ga", "As", "Ga", "As", "Ga", "As", "Ga", "As", "Ga", "As", "Ga", "As", "Ga", "As", "Ga", "As", "Ga", "As", "Ga", "As", "Ga", "As", "Ga", "As", "Ga", "As", "Ga", "As", "Ga", "As", "Ga", "As", "Ga", "As", "Ga", "As", "Ga", "As", "Ga", "As", "Ga", "As", "Ga", "As", "Ga", "As", "Ga", "As", "Ga", "As", "Ga", "As", "Ga", "As", "Ga", "As", "As", "As", "As", "As", "Ga", "Ga", "Ga", "Ga", "Ga", "Ga", "As", "Ga", "Ga", "As", "As", "As", "As", "Ga", "As", "Ga", "As", "As", "Pd", "Pd", "Pd", "Ge", "Pd", "Pd", "Ga", "Ge", "Pd", "Pd", "Ge", "Ge", "Ge", "Ge", "Pd", "Pd", "Ge", "Pd", "Pd", "Pd", "Pd", "Ge", "Ge", "Pd", "Pd", "Ge", "Ge", "Ge", "Ge", "Pd", "Pd", "Ge", "Ge", "Pd", "Pd", "Pd", "Pd", "Ge", "Ge", "Pd", "Pd", "Ge", "Ge", "Ge", "Ge", "Pd", "Pd", "Ge", "Ge", "Pd", "Pd"], "cartesian_positions_angstrom": [[-0.167, 5.576, -16.208], [-2.311, 2.646, -16.197], [-0.414, 1.168, -15.564], [1.62, 4.013, -15.476], [-4.397, 4.514, -15.567], [-2.275, 7.463, -15.584], [-4.76, 7.131, -15.425], [-6.86, 4.39, -15.285], [-5.547, 10.205, -15.125], [-7.63, 7.44, -14.852], [-8.062, 10.156, -14.77], [-10.096, 7.219, -14.75], [-2.133, 4.996, -14.686], [-4.187, 2.173, -14.39], [-0.401, 3.216, -14.101], [1.659, 6.284, -14.021], [-4.036, 8.565, -13.568], [-5.908, 6.162, -13.551], [-9.915, 5.116, -12.806], [-10.086, 8.079, -12.364], [-2.023, 2.378, -12.296], [0.666, 4.7, -12.292], [-8.113, 9.685, -12.184], [-1.866, 8.423, -12.192], [-1.841, 4.832, -12.246], [-4.312, 4.716, -12.174], [-7.551, 4.899, -12.162], [-6.084, 8.216, -12.071], [-10.089, 7.013, -10.1], [-1.988, 7.073, -10.095], [-1.98, 1.397, -10.039], [-8.053, 11.192, -10.154], [0.015, 5.643, -10.055], [-5.985, 7.182, -9.861], [-4.055, 5.701, -9.956], [-7.975, 5.755, -9.902], [-10.048, 8.464, -8.062], [-1.974, 8.493, -8.039], [-1.979, 2.828, -8.03], [-6.032, 8.59, -7.934], [-8.064, 9.92, -8.039], [0.008, 4.242, -8.042], [-3.982, 4.232, -8.013], [-7.996, 4.245, -7.997], [-8.019, 5.671, -6.015], [-6.015, 7.088, -6.015], [-4.01, 5.671, -6.015], [-2.005, 7.088, -6.015], [0.0, 0.0, -6.015], [-10.024, 7.088, -6.015], [0.0, 5.671, -6.015], [-2.005, 1.418, -6.015], [-6.015, 8.506, -4.01], [-8.019, 4.253, -4.01], [-6.015, 2.835, -4.01], [-4.01, 4.253, -4.01], [2.005, 2.835, -4.01], [-8.019, 9.924, -4.01], [-2.005, 2.835, -4.01], [0.0, 4.253, -4.01], [-8.019, 5.671, -2.005], [-6.015, 7.088, -2.005], [-4.01, 5.671, -2.005], [-2.005, 7.088, -2.005], [-12.029, 5.671, -2.005], [-10.024, 7.088, -2.005], [0.0, 5.671, -2.005], [-2.005, 1.418, -2.005], [-6.015, 8.506, 0.0], [-8.019, 4.253, 0.0], [-6.015, 2.835, 0.0], [-4.01, 4.253, 0.0], [2.005, 2.835, 0.0], [-8.019, 9.924, 0.0], [-2.005, 2.835, 0.0], [0.0, 4.253, 0.0], [-8.019, 5.671, 2.005], [-6.015, 7.088, 2.005], [-4.01, 5.671, 2.005], [-2.005, 7.088, 2.005], [0.0, 0.0, 2.005], [-10.024, 7.088, 2.005], [0.0, 5.671, 2.005], [-2.005, 1.418, 2.005], [-6.015, 8.506, 4.01], [-8.019, 4.253, 4.01], [-6.015, 2.835, 4.01], [-4.01, 4.253, 4.01], [-10.024, 8.506, 4.01], [-8.019, 9.924, 4.01], [-2.005, 2.835, 4.01], [0.0, 4.253, 4.01], [-8.019, 5.671, 6.015], [-6.015, 7.088, 6.015], [-4.01, 5.671, 6.015], [-2.005, 7.088, 6.015], [0.0, 0.0, 6.015], [-10.024, 7.088, 6.015], [0.0, 5.671, 6.015], [-2.005, 1.418, 6.015], [-4.027, 4.186, 7.964], [-8.014, 9.922, 7.995], [0.022, 4.231, 8.025], [-8.045, 4.3, 8.042], [-2.056, 8.53, 7.982], [-1.993, 2.819, 8.047], [-6.006, 8.516, 8.026], [-10.009, 8.461, 8.127], [-7.97, 11.484, 9.886], [-4.043, 5.545, 9.964], [-2.02, 6.957, 9.857], [0.102, 5.713, 9.978], [-8.101, 5.812, 10.008], [-5.982, 7.059, 10.017], [-1.966, 1.516, 10.117], [-10.045, 7.285, 10.332], [-7.965, 9.913, 11.748], [-2.558, 8.062, 11.892], [-7.977, 4.365, 11.979], [-5.939, 8.548, 11.962], [-3.74, 4.374, 12.143], [0.09, 4.569, 12.232], [-1.838, 2.654, 12.304], [2.14, 3.301, 12.96], [0.332, 0.655, 13.082], [0.428, 6.914, 13.483], [-3.281, 6.333, 13.664], [-5.217, 3.088, 13.771], [-1.713, 4.392, 14.159], [-8.2, 7.681, 14.268], [-7.639, 5.154, 14.372], [-5.752, 7.873, 14.394], [-6.115, 10.522, 14.444], [3.077, 4.989, 14.688], [0.898, 2.263, 14.818], [-5.246, 5.47, 14.946], [-1.634, 1.845, 15.026], [0.632, 4.87, 15.078], [-3.325, 8.366, 15.16], [-1.454, 6.756, 15.819], [-3.506, 4.036, 15.908], [-9.3, 6.624, 16.358], [-7.411, 9.284, 16.306], [-7.522, 4.952, 16.943], [-5.498, 7.725, 16.947], [0.423, 2.651, 17.177], [2.527, 5.542, 17.165], [-2.06, 2.502, 17.4], [0.001, 5.326, 17.404], [-4.715, 2.679, 17.615], [-2.7, 5.594, 17.641], [-3.209, 8.168, 17.849], [-5.244, 5.288, 17.835], [-11.181, 5.852, 17.844], [-9.263, 8.736, 17.913], [-5.42, 9.911, 18.492], [-7.377, 7.209, 18.518], [-1.169, 4.095, 19.269], [0.825, 6.884, 19.246], [0.596, 2.469, 19.805], [2.67, 5.272, 19.762], [-3.339, 5.969, 20.019], [-5.345, 3.098, 20.025], [-5.862, 5.706, 20.182], [-3.871, 8.544, 20.26], [-8.526, 5.854, 20.323], [-6.578, 8.702, 20.376], [-11.033, 5.687, 20.474], [-9.124, 8.475, 20.539], [-3.05, 3.482, 20.871], [-1.053, 6.352, 20.874], [-1.295, 1.765, 21.374], [0.816, 4.835, 21.386]]}, "structure_relaxed_in_r2scan": {"lattice_angstrom": [[4.01, 5.671, 0.0], [-12.029, 5.671, 0.0], [-2.872, 4.612, 38.291]], "species": ["Pd", "Pd", "Ge", "Ge", "Pd", "Pd", "Ge", "Ge", "Ge", "Ge", "Pd", "Pd", "Ge", "Ge", "Pd", "Pd", "Pd", "Pd", "Pd", "Ga", "Ga", "As", "As", "Ga", "Pd", "As", "As", "Ga", "As", "As", "As", "Ga", "Ga", "As", "Ga", "Ga", "Ga", "Ga", "Ga", "Ga", "As", "As", "As", "As", "Ga", "As", "Ga", "As", "Ga", "As", "Ga", "As", "Ga", "As", "Ga", "As", "Ga", "As", "Ga", "As", "Ga", "As", "Ga", "As", "Ga", "As", "Ga", "As", "Ga", "As", "Ga", "As", "Ga", "As", "Ga", "As", "Ga", "As", "Ga", "As", "Ga", "As", "Ga", "As", "Ga", "As", "Ga", "As", "Ga", "As", "Ga", "As", "Ga", "As", "Ga", "As", "Ga", "As", "Ga", "As", "As", "As", "As", "As", "Ga", "Ga", "Ga", "Ga", "Ga", "Ga", "As", "Ga", "Ga", "As", "As", "As", "As", "Ga", "As", "Ga", "As", "As", "Pd", "Pd", "Pd", "Ge", "Pd", "Pd", "Ga", "Ge", "Pd", "Pd", "Ge", "Ge", "Ge", "Ge", "Pd", "Pd", "Ge", "Pd", "Pd", "Pd", "Pd", "Ge", "Ge", "Pd", "Pd", "Ge", "Ge", "Ge", "Ge", "Pd", "Pd", "Ge", "Ge", "Pd", "Pd", "Pd", "Pd", "Ge", "Ge", "Pd", "Pd", "Ge", "Ge", "Ge", "Ge", "Pd", "Pd", "Ge", "Ge", "Pd", "Pd"], "cartesian_positions_angstrom": [[-0.193, 5.555, -16.248], [-2.237, 2.627, -16.232], [-0.36, 1.067, -15.537], [1.576, 4.009, -15.524], [-4.375, 4.473, -15.605], [-2.279, 7.415, -15.567], [-4.74, 7.095, -15.407], [-6.844, 4.332, -15.318], [-5.581, 10.195, -15.122], [-7.552, 7.357, -14.968], [-8.1, 9.983, -14.789], [-10.005, 7.292, -14.825], [-2.122, 4.915, -14.739], [-4.148, 2.136, -14.48], [-0.381, 3.125, -14.103], [1.658, 6.216, -14.046], [-4.052, 8.583, -13.575], [-5.92, 6.087, -13.573], [-10.026, 5.238, -12.859], [-10.09, 8.075, -12.378], [-2.0, 2.281, -12.316], [0.637, 4.662, -12.294], [-8.07, 9.62, -12.174], [-1.957, 8.411, -12.16], [-1.888, 4.736, -12.315], [-4.354, 4.638, -12.135], [-7.692, 4.965, -12.216], [-6.077, 8.129, -12.09], [-10.09, 7.015, -10.086], [-2.004, 7.038, -10.073], [-1.97, 1.394, -10.03], [-8.043, 11.179, -10.152], [0.032, 5.626, -10.072], [-5.984, 7.185, -9.835], [-4.081, 5.676, -9.944], [-7.968, 5.76, -9.898], [-10.062, 8.462, -8.057], [-1.987, 8.476, -8.041], [-1.982, 2.831, -8.023], [-6.034, 8.601, -7.917], [-8.073, 9.919, -8.034], [0.005, 4.254, -8.037], [-3.996, 4.224, -8.0], [-7.994, 4.252, -7.993], [-8.019, 5.671, -6.015], [-6.015, 7.088, -6.015], [-4.01, 5.671, -6.015], [-2.005, 7.088, -6.015], [0.0, 0.0, -6.015], [-10.024, 7.088, -6.015], [0.0, 5.671, -6.015], [-2.005, 1.418, -6.015], [-6.015, 8.506, -4.01], [-8.019, 4.253, -4.01], [-6.015, 2.835, -4.01], [-4.01, 4.253, -4.01], [2.005, 2.835, -4.01], [-8.019, 9.924, -4.01], [-2.005, 2.835, -4.01], [0.0, 4.253, -4.01], [-8.019, 5.671, -2.005], [-6.015, 7.088, -2.005], [-4.01, 5.671, -2.005], [-2.005, 7.088, -2.005], [-12.029, 5.671, -2.005], [-10.024, 7.088, -2.005], [0.0, 5.671, -2.005], [-2.005, 1.418, -2.005], [-6.015, 8.506, 0.0], [-8.019, 4.253, 0.0], [-6.015, 2.835, 0.0], [-4.01, 4.253, 0.0], [2.005, 2.835, 0.0], [-8.019, 9.924, 0.0], [-2.005, 2.835, 0.0], [0.0, 4.253, 0.0], [-8.019, 5.671, 2.005], [-6.015, 7.088, 2.005], [-4.01, 5.671, 2.005], [-2.005, 7.088, 2.005], [0.0, 0.0, 2.005], [-10.024, 7.088, 2.005], [0.0, 5.671, 2.005], [-2.005, 1.418, 2.005], [-6.015, 8.506, 4.01], [-8.019, 4.253, 4.01], [-6.015, 2.835, 4.01], [-4.01, 4.253, 4.01], [-10.024, 8.506, 4.01], [-8.019, 9.924, 4.01], [-2.005, 2.835, 4.01], [0.0, 4.253, 4.01], [-8.019, 5.671, 6.015], [-6.015, 7.088, 6.015], [-4.01, 5.671, 6.015], [-2.005, 7.088, 6.015], [0.0, 0.0, 6.015], [-10.024, 7.088, 6.015], [0.0, 5.671, 6.015], [-2.005, 1.418, 6.015], [-4.019, 4.181, 7.947], [-8.012, 9.942, 8.007], [0.027, 4.234, 8.032], [-8.035, 4.302, 8.04], [-2.054, 8.532, 7.973], [-1.988, 2.814, 8.041], [-6.004, 8.525, 8.023], [-9.996, 8.47, 8.105], [-7.95, 11.518, 9.911], [-4.038, 5.534, 9.94], [-2.026, 6.965, 9.852], [0.085, 5.722, 9.996], [-8.073, 5.811, 9.999], [-5.963, 7.067, 10.01], [-1.978, 1.523, 10.105], [-10.007, 7.28, 10.267], [-7.913, 9.895, 11.748], [-2.552, 8.039, 11.907], [-7.944, 4.374, 11.968], [-5.889, 8.51, 12.003], [-3.798, 4.42, 12.14], [0.117, 4.574, 12.274], [-1.875, 2.7, 12.303], [2.186, 3.334, 12.995], [0.329, 0.6, 13.107], [0.444, 6.929, 13.567], [-3.332, 6.357, 13.668], [-5.198, 3.07, 13.79], [-1.757, 4.421, 14.139], [-8.248, 7.676, 14.364], [-7.637, 5.162, 14.35], [-5.8, 7.823, 14.439], [-6.097, 10.407, 14.346], [3.099, 4.969, 14.747], [0.914, 2.266, 14.81], [-5.247, 5.437, 15.026], [-1.593, 1.852, 15.022], [0.617, 4.873, 15.072], [-3.342, 8.373, 15.135], [-1.512, 6.708, 15.812], [-3.468, 4.001, 15.937], [-9.401, 6.447, 16.338], [-7.33, 9.36, 16.358], [-7.532, 4.916, 16.953], [-5.524, 7.721, 17.005], [0.446, 2.656, 17.169], [2.458, 5.441, 17.185], [-2.039, 2.413, 17.401], [-0.04, 5.315, 17.424], [-4.729, 2.657, 17.619], [-2.741, 5.58, 17.677], [-3.221, 8.139, 17.838], [-5.247, 5.267, 17.855], [-11.25, 5.836, 17.907], [-9.238, 8.636, 17.868], [-5.409, 9.936, 18.537], [-7.428, 7.093, 18.52], [-1.212, 4.033, 19.254], [0.811, 6.892, 19.27], [0.604, 2.462, 19.808], [2.613, 5.268, 19.796], [-3.36, 5.917, 20.042], [-5.381, 3.07, 20.02], [-5.872, 5.696, 20.204], [-3.881, 8.534, 20.239], [-8.589, 5.86, 20.379], [-6.617, 8.67, 20.36], [-11.108, 5.664, 20.515], [-9.119, 8.489, 20.547], [-3.087, 3.455, 20.87], [-1.076, 6.322, 20.853], [-1.272, 1.813, 21.388], [0.744, 4.734, 21.392]]}}], "notes_on_the_results": {"notes": ["in 1 of its 4 cells the two crystals have mixed, so the interface isn't abrupt: the barrier there is that of the mixed layer found, and not of the contact's own crystal and face, and the interface energy includes the heat of that reaction, as far as this thin cell and short search let it go", "the search could add or remove atoms at the chemical potentials given, as if from a reservoir, and the interface energy includes what that gained; had the two crystals been their only source, with pure elements left over, the same cells would give 1.23 J/m², or less if those elements reacted in turn", "the calculated gap is 0.2 to 0.4 eV narrower than the measured one"]}, "run_times": ["structure search with the learned potential PET-MAD, 5 runs (133 to 244 atoms): 539 to 1,101 s each on 16 vCPUs (AMD EPYC, Intel Xeon).", "r²SCAN relaxation in our DFT code, 2 runs (194 to 244 atoms): 368 to 1,015 s each on 60 vCPUs (Intel Xeon).", "r²SCAN single point in our DFT code (244 atoms): 1,281 s on 60 vCPUs (AMD EPYC).", "r²SCAN single point in our DFT code, 2 runs (173 to 194 atoms): 114 to 239 s each on 60 vCPUs (AMD EPYC).", "r²SCAN relaxation in our DFT code, 2 runs (133 to 173 atoms): 175 to 771 s each on 16 vCPUs (AMD EPYC).", "r²SCAN single point in our DFT code (133 atoms): 280 s on 16 vCPUs (AMD EPYC)."]}